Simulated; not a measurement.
{"formula": "NiPd2Pt", "space_group": "C2/m", "property": "band gap", "method": {"name": "HSE06, without phonons or spin–orbit coupling", "program": "dft", "known_error": "In our tests HSE06 closed several narrow gaps, of up to 0.3 eV, and an optical one of 0.75 eV. A zero can also be false where the real crystal has a lower symmetry."}, "notes": ["The remaining notes are on the crystal's structure and ground state.", "r²SCAN can give a metal moments that are too large, or that the real one lacks, and can choose the wrong order."], "caution": "The crystal's structure or ground state is in some doubt; see the notes after the results.", "structure": {"cell": {"a": 9.044, "b": 2.743, "c": 4.664, "beta": 101.78}, "sites": [["Ni", "2a", 0, 0, 0], ["Pd", "4i", 0.2583, 0, 0.7576], ["Pt", "2d", 0, 0.5, 0.5]], "relaxed_in": "r²SCAN", "starting_structure": "a calculated one from the Alexandria database"}, "values": {"band_gap_eV": 0.0}, "ground_state": {"method": "r²SCAN", "program": "dft", "energy_above_hull_meV_per_atom": 47, "band_gap_eV": 0.0, "band_gap_with_spin_orbit_eV": 0.0, "magnetic_order": "ferromagnetic"}, "notes_on_the_results": {"notes": ["Neither spin has a gap at the Fermi level in HSE06.", "The remaining notes are on the crystal's structure and ground state.", "The crystal lies 47 meV per atom above another structure of this formula, one built by analogy with a form of CoPd₂Pt, in space group P4mm."]}, "run_times": {"this_property": ["HSE06 single point with band energies (4 atoms, 270 k-points, bands at 15 k-points, spin-polarised): 23 s on 16 vCPUs (Intel Xeon).", "HSE06 single point (4 atoms, 270 k-points, spin-polarised): 14 s on 16 vCPUs (AMD EPYC).", "Together these used 9.9 vCPU-minutes."]}}